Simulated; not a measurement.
{"formula": "MnAu4Ga", "space_group": "P-1", "property": "Bader charges", "method": {"name": "r²SCAN, with Bader's analysis of the density", "program": "our DFT code", "known_error": "In our tests on over 100 crystals, our DFT code's and VASP's mean charges of an element differed by 0.01 e in the median, and by about 0.3 e at most, in perchlorates, where our DFT code's match a calculation with all the electrons."}, "notes": ["Sites are numbered by element in the order of the structure's list, and are given only where an element's atoms differ by 0.05 e or more.", "A Bader charge is not an oxidation state: in a salt it's usually smaller, and in an alloy it also counts how the atoms share the space.", "Our own script averages the atoms' charges, and gives any maximum of the density on a bond between two like atoms of a non-metal or metalloid to those atoms.", "Electrons between the atoms, as in an electride, count as an atom's unless the density has a maximum there.", "The values leave out spin–orbit coupling.", "The remaining notes are on the crystal's structure and ground state.", "r²SCAN can give a metal moments that are too large, or that the real one lacks, and can choose the wrong order."], "values": {"mean_charges_e": {"Mn": 1.05, "Au": -0.44, "Ga": 0.71}, "charges_of_unlike_sites_e": {"Au1": -0.55, "Au2": -0.34, "Au3": -0.29, "Au4": -0.58}, "mean_basin_volumes_Å3": {"Mn": 11.1, "Au": 19.5, "Ga": 12.7}}, "structure": {"cell": {"a": 5.678, "b": 5.634, "c": 7.068, "alpha": 88.62, "beta": 108.09, "gamma": 107.79}, "sites": [["Mn", "2i", 0.0588, 0.323, 0.3051], ["Au", "2i", 0.0386, 0.8251, 0.3477], ["Au", "2i", 0.2627, 0.518, 0.0122], ["Au", "2i", 0.2629, 0.017, 0.0289], ["Au", "2i", 0.4052, 0.6376, 0.6273], ["Ga", "2i", 0.4264, 0.1415, 0.67]], "relaxed_in": "r²SCAN", "starting_structure": "a calculated one from the Alexandria database"}, "ground_state": {"method": "r²SCAN", "program": "our DFT code", "energy_above_hull_meV_per_atom": 53, "magnetic_order": "antiferromagnetic"}, "run_times": {"this_property": ["Our DFT code, r²SCAN single point with Bader charges (24 atoms, 240 k-points, spin-polarised): 2.3 min on 16 vCPUs (AMD EPYC)."]}}